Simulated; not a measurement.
{"series": "A molecule breaks one of a surface atom's bonds (the etchant: HCl; the surface: amorphous SiO₂ with 4.1 OH per nm²; the site: 1; the bond: to *O (a back bond); the atom's end groups: F; the atom's bonds to the solid: 3)", "what_changes": "the proton's relay", "about": "These values are gathered from the members' own records, and the series may have further members that aren't given here. A pair of members is compared in the methods that have both. The methods disagree on it if two put it in opposite orders, each by more than any stated margin, and it's otherwise too close to tell if one is within that margin. Signs are counted likewise. A percentage is null where the mean size is within the margin. Agreement between methods doesn't show that they're right.", "quantities": [{"quantity": "the barrier from the lowest earlier minimum on the surface to the saddle, in eV", "methods_and_checks": ["Plane-wave PAW DFT on slabs in VASP 6.6.1, with no zero-point terms. A learned potential proposed the structures, r²SCAN+rVV10 converged them, and any other method is a single point on those. Where 17 saddles from the same search were set against experiments, mostly for small molecules on silicon and metals, r²SCAN+rVV10's energy from the gas was off by 0.38 eV on average (70% of their mean size), and too low in 16. Against seven measured activation energies of eliminations from silanes, halodisilanes and germanes in the gas, r²SCAN+rVV10 with zero-point terms was off by 0.18 eV on average (8%), and missed our mark on the changes between like reactions (0.28 eV off, or about 100% of their mean size). On those molecules ωB97M-V (7%) and CCSD(T) (5%) met our marks. The highest step of one atom's removal didn't predict the measured activation energies of eight whole etches of Si and SiO₂, and missed our mark. Three of those, all by halogens or their atoms, had a stage for which no path to a stable product was found, and the other five were off by 0.8 eV on average (about 80%). These checks, and any counts of repeated searches, are from calculations in our DFT code, another code. The quickest 26 of 28 steps that were searched afresh in both codes had the same sort of outcome, though in one a search found only a part of the path. Their r²SCAN+rVV10 barriers and other energies differed by a mean 0.018 eV (under 2%), and by at most 0.05 eV but for two reaction energies (0.13 and 0.28 eV), whose searches probably found different products. The other 2 weren't compared. RPBE has no dispersion term, so can put a state that dispersion binds, as it does a large adsorbed molecule, far too high. The methods' agreement is therefore also counted without it. A value “on a cluster” is a hybrid's on the slab, corrected to the named method on a cluster that is cut from it, and so isn't independent of that hybrid's."], "members": [{"member": "H₂O", "note": "Its own record lists a doubt. It counts from a form of the surface 0.25 eV below the prepared one.", "r²SCAN+rVV10": 1.15, "CCSD(T) on a cluster": 1.21, "HSE06-D3(BJ)": 1.11, "rev-vdW-DF2": 1.04, "RPBE": 1.21, "ωB97M-V on a cluster": 1.09}, {"member": "NH₃", "note": "Its own record lists a doubt. Its path starts with one bond already parted, for which no saddle was located. In its adsorbed complex a proton is shared or has passed to a base. It counts from a form of the surface 0.25 eV below the prepared one.", "r²SCAN+rVV10": 1.54, "CCSD(T) on a cluster": 1.6, "HSE06-D3(BJ)": 1.53, "rev-vdW-DF2": 1.43, "RPBE": 1.45, "ωB97M-V on a cluster": 1.52}], "agreement": {"margin": 0.03, "all methods but CCSD(T) on a cluster and RPBE and ωB97M-V on a cluster": {"on_each_member's_sign": {"agree": 2, "disagree": 0}, "on_each_pair's_order": {"agree": 1, "disagree": 0}}, "all methods": {"on_each_member's_sign": {"agree": 2, "disagree": 0}, "on_each_pair's_order": {"agree": 1, "disagree": 0}}, "HSE06-D3(BJ) against r²SCAN+rVV10": {"on_each_member's_sign": {"agree": 2, "disagree": 0}, "on_each_pair's_order": {"agree": 1, "disagree": 0}, "mean_difference": -0.025, "mean_absolute_difference_as_percent_of_the_mean_size": 1.9, "mean_absolute_difference_in_changes_between_members_as_percent_of_their_mean_size": 7.7}, "rev-vdW-DF2 against r²SCAN+rVV10": {"on_each_member's_sign": {"agree": 2, "disagree": 0}, "on_each_pair's_order": {"agree": 1, "disagree": 0}, "mean_difference": -0.11, "mean_absolute_difference_as_percent_of_the_mean_size": 8.2, "mean_absolute_difference_in_changes_between_members_as_percent_of_their_mean_size": 0.0}, "CCSD(T) on a cluster against r²SCAN+rVV10": {"on_each_member's_sign": {"agree": 2, "disagree": 0}, "on_each_pair's_order": {"agree": 1, "disagree": 0}, "mean_difference": 0.06, "mean_absolute_difference_as_percent_of_the_mean_size": 4.5, "mean_absolute_difference_in_changes_between_members_as_percent_of_their_mean_size": 0.0}, "RPBE against r²SCAN+rVV10": {"on_each_member's_sign": {"agree": 2, "disagree": 0}, "on_each_pair's_order": {"agree": 1, "disagree": 0}, "mean_difference": -0.015, "mean_absolute_difference_as_percent_of_the_mean_size": 5.6, "mean_absolute_difference_in_changes_between_members_as_percent_of_their_mean_size": 38.5}, "ωB97M-V on a cluster against r²SCAN+rVV10": {"on_each_member's_sign": {"agree": 2, "disagree": 0}, "on_each_pair's_order": {"agree": 1, "disagree": 0}, "mean_difference": -0.04, "mean_absolute_difference_as_percent_of_the_mean_size": 3.0, "mean_absolute_difference_in_changes_between_members_as_percent_of_their_mean_size": 10.3}}}, {"quantity": "the largest rise on the whole way from the reactants to the products, any desorption included, in eV", "methods_and_checks": ["Plane-wave PAW DFT on slabs in VASP 6.6.1, with no zero-point terms. A learned potential proposed the structures, r²SCAN+rVV10 converged them, and any other method is a single point on those. Where 17 saddles from the same search were set against experiments, mostly for small molecules on silicon and metals, r²SCAN+rVV10's energy from the gas was off by 0.38 eV on average (70% of their mean size), and too low in 16. Against seven measured activation energies of eliminations from silanes, halodisilanes and germanes in the gas, r²SCAN+rVV10 with zero-point terms was off by 0.18 eV on average (8%), and missed our mark on the changes between like reactions (0.28 eV off, or about 100% of their mean size). On those molecules ωB97M-V (7%) and CCSD(T) (5%) met our marks. The highest step of one atom's removal didn't predict the measured activation energies of eight whole etches of Si and SiO₂, and missed our mark. Three of those, all by halogens or their atoms, had a stage for which no path to a stable product was found, and the other five were off by 0.8 eV on average (about 80%). These checks, and any counts of repeated searches, are from calculations in our DFT code, another code. The quickest 26 of 28 steps that were searched afresh in both codes had the same sort of outcome, though in one a search found only a part of the path. Their r²SCAN+rVV10 barriers and other energies differed by a mean 0.018 eV (under 2%), and by at most 0.05 eV but for two reaction energies (0.13 and 0.28 eV), whose searches probably found different products. The other 2 weren't compared. RPBE has no dispersion term, so can put a state that dispersion binds, as it does a large adsorbed molecule, far too high. The methods' agreement is therefore also counted without it. A value “on a cluster” is a hybrid's on the slab, corrected to the named method on a cluster that is cut from it, and so isn't independent of that hybrid's."], "members": [{"member": "H₂O", "note": "Its own record lists a doubt. It counts from a form of the surface 0.25 eV below the prepared one.", "r²SCAN+rVV10": 1.15, "CCSD(T) on a cluster": 1.21, "HSE06-D3(BJ)": 1.11, "rev-vdW-DF2": 1.04, "RPBE": 1.21, "ωB97M-V on a cluster": 1.09}, {"member": "NH₃", "note": "Its own record lists a doubt. Its path starts with one bond already parted, for which no saddle was located. In its adsorbed complex a proton is shared or has passed to a base. It counts from a form of the surface 0.25 eV below the prepared one.", "r²SCAN+rVV10": 1.54, "CCSD(T) on a cluster": 1.6, "HSE06-D3(BJ)": 1.53, "rev-vdW-DF2": 1.43, "RPBE": 1.45, "ωB97M-V on a cluster": 1.52}], "agreement": {"margin": 0.03, "all methods but CCSD(T) on a cluster and RPBE and ωB97M-V on a cluster": {"on_each_member's_sign": {"agree": 2, "disagree": 0}, "on_each_pair's_order": {"agree": 1, "disagree": 0}}, "all methods": {"on_each_member's_sign": {"agree": 2, "disagree": 0}, "on_each_pair's_order": {"agree": 1, "disagree": 0}}, "HSE06-D3(BJ) against r²SCAN+rVV10": {"on_each_member's_sign": {"agree": 2, "disagree": 0}, "on_each_pair's_order": {"agree": 1, "disagree": 0}, "mean_difference": -0.025, "mean_absolute_difference_as_percent_of_the_mean_size": 1.9, "mean_absolute_difference_in_changes_between_members_as_percent_of_their_mean_size": 7.7}, "rev-vdW-DF2 against r²SCAN+rVV10": {"on_each_member's_sign": {"agree": 2, "disagree": 0}, "on_each_pair's_order": {"agree": 1, "disagree": 0}, "mean_difference": -0.11, "mean_absolute_difference_as_percent_of_the_mean_size": 8.2, "mean_absolute_difference_in_changes_between_members_as_percent_of_their_mean_size": 0.0}, "CCSD(T) on a cluster against r²SCAN+rVV10": {"on_each_member's_sign": {"agree": 2, "disagree": 0}, "on_each_pair's_order": {"agree": 1, "disagree": 0}, "mean_difference": 0.06, "mean_absolute_difference_as_percent_of_the_mean_size": 4.5, "mean_absolute_difference_in_changes_between_members_as_percent_of_their_mean_size": 0.0}, "RPBE against r²SCAN+rVV10": {"on_each_member's_sign": {"agree": 2, "disagree": 0}, "on_each_pair's_order": {"agree": 1, "disagree": 0}, "mean_difference": -0.015, "mean_absolute_difference_as_percent_of_the_mean_size": 5.6, "mean_absolute_difference_in_changes_between_members_as_percent_of_their_mean_size": 38.5}, "ωB97M-V on a cluster against r²SCAN+rVV10": {"on_each_member's_sign": {"agree": 2, "disagree": 0}, "on_each_pair's_order": {"agree": 1, "disagree": 0}, "mean_difference": -0.04, "mean_absolute_difference_as_percent_of_the_mean_size": 3.0, "mean_absolute_difference_in_changes_between_members_as_percent_of_their_mean_size": 10.3}}}, {"quantity": "the saddle's energy from the gas, in eV", "methods_and_checks": ["Plane-wave PAW DFT on slabs in VASP 6.6.1, with no zero-point terms. A learned potential proposed the structures, r²SCAN+rVV10 converged them, and any other method is a single point on those. Where 17 saddles from the same search were set against experiments, mostly for small molecules on silicon and metals, r²SCAN+rVV10's energy from the gas was off by 0.38 eV on average (70% of their mean size), and too low in 16. Against seven measured activation energies of eliminations from silanes, halodisilanes and germanes in the gas, r²SCAN+rVV10 with zero-point terms was off by 0.18 eV on average (8%), and missed our mark on the changes between like reactions (0.28 eV off, or about 100% of their mean size). On those molecules ωB97M-V (7%) and CCSD(T) (5%) met our marks. The highest step of one atom's removal didn't predict the measured activation energies of eight whole etches of Si and SiO₂, and missed our mark. Three of those, all by halogens or their atoms, had a stage for which no path to a stable product was found, and the other five were off by 0.8 eV on average (about 80%). These checks, and any counts of repeated searches, are from calculations in our DFT code, another code. The quickest 26 of 28 steps that were searched afresh in both codes had the same sort of outcome, though in one a search found only a part of the path. Their r²SCAN+rVV10 barriers and other energies differed by a mean 0.018 eV (under 2%), and by at most 0.05 eV but for two reaction energies (0.13 and 0.28 eV), whose searches probably found different products. The other 2 weren't compared. RPBE has no dispersion term, so can put a state that dispersion binds, as it does a large adsorbed molecule, far too high. The methods' agreement is therefore also counted without it. A value “on a cluster” is a hybrid's on the slab, corrected to the named method on a cluster that is cut from it, and so isn't independent of that hybrid's."], "members": [{"member": "H₂O", "note": "Its own record lists a doubt. It counts from a form of the surface 0.25 eV below the prepared one.", "r²SCAN+rVV10": 0.08, "CCSD(T) on a cluster": 0.41, "HSE06-D3(BJ)": 0.16, "rev-vdW-DF2": 0.06, "RPBE": 1.07, "ωB97M-V on a cluster": 0.24}, {"member": "NH₃", "note": "Its own record lists a doubt. Its path starts with one bond already parted, for which no saddle was located. In its adsorbed complex a proton is shared or has passed to a base. It counts from a form of the surface 0.25 eV below the prepared one.", "r²SCAN+rVV10": -0.21, "CCSD(T) on a cluster": 0.14, "HSE06-D3(BJ)": -0.14, "rev-vdW-DF2": -0.27, "RPBE": 0.7, "ωB97M-V on a cluster": -0.03}], "agreement": {"margin": 0.03, "all methods but CCSD(T) on a cluster and RPBE and ωB97M-V on a cluster": {"on_each_member's_sign": {"agree": 2, "disagree": 0}, "on_each_pair's_order": {"agree": 1, "disagree": 0}}, "all methods": {"on_each_member's_sign": {"agree": 1, "disagree": 1}, "on_each_pair's_order": {"agree": 1, "disagree": 0}}, "HSE06-D3(BJ) against r²SCAN+rVV10": {"on_each_member's_sign": {"agree": 2, "disagree": 0}, "on_each_pair's_order": {"agree": 1, "disagree": 0}, "mean_difference": 0.075, "mean_absolute_difference_as_percent_of_the_mean_size": 51.7, "mean_absolute_difference_in_changes_between_members_as_percent_of_their_mean_size": 3.4}, "rev-vdW-DF2 against r²SCAN+rVV10": {"on_each_member's_sign": {"agree": 2, "disagree": 0}, "on_each_pair's_order": {"agree": 1, "disagree": 0}, "mean_difference": -0.04, "mean_absolute_difference_as_percent_of_the_mean_size": 27.6, "mean_absolute_difference_in_changes_between_members_as_percent_of_their_mean_size": 13.8}, "CCSD(T) on a cluster against r²SCAN+rVV10": {"on_each_member's_sign": {"agree": 1, "disagree": 1}, "on_each_pair's_order": {"agree": 1, "disagree": 0}, "mean_difference": 0.34, "mean_absolute_difference_as_percent_of_the_mean_size": 234.5, "mean_absolute_difference_in_changes_between_members_as_percent_of_their_mean_size": 6.9}, "RPBE against r²SCAN+rVV10": {"on_each_member's_sign": {"agree": 1, "disagree": 1}, "on_each_pair's_order": {"agree": 1, "disagree": 0}, "mean_difference": 0.95, "mean_absolute_difference_as_percent_of_the_mean_size": 655.2, "mean_absolute_difference_in_changes_between_members_as_percent_of_their_mean_size": 27.6}, "ωB97M-V on a cluster against r²SCAN+rVV10": {"on_each_member's_sign": {"agree": 1, "disagree": 0, "too_close_to_tell": 1}, "on_each_pair's_order": {"agree": 1, "disagree": 0}, "mean_difference": 0.17, "mean_absolute_difference_as_percent_of_the_mean_size": 117.2, "mean_absolute_difference_in_changes_between_members_as_percent_of_their_mean_size": 6.9}}}, {"quantity": "the adsorption energy, in eV", "methods_and_checks": ["Plane-wave PAW DFT on slabs in VASP 6.6.1, with no zero-point terms. A learned potential proposed the structures, r²SCAN+rVV10 converged them, and any other method is a single point on those. Where 17 saddles from the same search were set against experiments, mostly for small molecules on silicon and metals, r²SCAN+rVV10's energy from the gas was off by 0.38 eV on average (70% of their mean size), and too low in 16. Against seven measured activation energies of eliminations from silanes, halodisilanes and germanes in the gas, r²SCAN+rVV10 with zero-point terms was off by 0.18 eV on average (8%), and missed our mark on the changes between like reactions (0.28 eV off, or about 100% of their mean size). On those molecules ωB97M-V (7%) and CCSD(T) (5%) met our marks. The highest step of one atom's removal didn't predict the measured activation energies of eight whole etches of Si and SiO₂, and missed our mark. Three of those, all by halogens or their atoms, had a stage for which no path to a stable product was found, and the other five were off by 0.8 eV on average (about 80%). These checks, and any counts of repeated searches, are from calculations in our DFT code, another code. The quickest 26 of 28 steps that were searched afresh in both codes had the same sort of outcome, though in one a search found only a part of the path. Their r²SCAN+rVV10 barriers and other energies differed by a mean 0.018 eV (under 2%), and by at most 0.05 eV but for two reaction energies (0.13 and 0.28 eV), whose searches probably found different products. The other 2 weren't compared. RPBE has no dispersion term, so can put a state that dispersion binds, as it does a large adsorbed molecule, far too high. The methods' agreement is therefore also counted without it. A value “on a cluster” is a hybrid's on the slab, corrected to the named method on a cluster that is cut from it, and so isn't independent of that hybrid's."], "members": [{"member": "H₂O", "note": "Its own record lists a doubt. It counts from a form of the surface 0.25 eV below the prepared one.", "r²SCAN+rVV10": -1.08, "CCSD(T) on a cluster": -0.8, "HSE06-D3(BJ)": -0.95, "rev-vdW-DF2": -0.98, "RPBE": -0.13, "ωB97M-V on a cluster": -0.85}, {"member": "NH₃", "note": "Its own record lists a doubt. Its path starts with one bond already parted, for which no saddle was located. In its adsorbed complex a proton is shared or has passed to a base. It counts from a form of the surface 0.25 eV below the prepared one.", "r²SCAN+rVV10": -1.74, "CCSD(T) on a cluster": -1.46, "HSE06-D3(BJ)": -1.67, "rev-vdW-DF2": -1.7, "RPBE": -0.76, "ωB97M-V on a cluster": -1.55}], "agreement": {"margin": 0.03, "all methods but CCSD(T) on a cluster and RPBE and ωB97M-V on a cluster": {"on_each_member's_sign": {"agree": 2, "disagree": 0}, "on_each_pair's_order": {"agree": 1, "disagree": 0}}, "all methods": {"on_each_member's_sign": {"agree": 2, "disagree": 0}, "on_each_pair's_order": {"agree": 1, "disagree": 0}}, "HSE06-D3(BJ) against r²SCAN+rVV10": {"on_each_member's_sign": {"agree": 2, "disagree": 0}, "on_each_pair's_order": {"agree": 1, "disagree": 0}, "mean_difference": 0.1, "mean_absolute_difference_as_percent_of_the_mean_size": 7.1, "mean_absolute_difference_in_changes_between_members_as_percent_of_their_mean_size": 9.1}, "rev-vdW-DF2 against r²SCAN+rVV10": {"on_each_member's_sign": {"agree": 2, "disagree": 0}, "on_each_pair's_order": {"agree": 1, "disagree": 0}, "mean_difference": 0.07, "mean_absolute_difference_as_percent_of_the_mean_size": 5.0, "mean_absolute_difference_in_changes_between_members_as_percent_of_their_mean_size": 9.1}, "CCSD(T) on a cluster against r²SCAN+rVV10": {"on_each_member's_sign": {"agree": 2, "disagree": 0}, "on_each_pair's_order": {"agree": 1, "disagree": 0}, "mean_difference": 0.28, "mean_absolute_difference_as_percent_of_the_mean_size": 19.9, "mean_absolute_difference_in_changes_between_members_as_percent_of_their_mean_size": 0.0}, "RPBE against r²SCAN+rVV10": {"on_each_member's_sign": {"agree": 2, "disagree": 0}, "on_each_pair's_order": {"agree": 1, "disagree": 0}, "mean_difference": 0.965, "mean_absolute_difference_as_percent_of_the_mean_size": 68.4, "mean_absolute_difference_in_changes_between_members_as_percent_of_their_mean_size": 4.5}, "ωB97M-V on a cluster against r²SCAN+rVV10": {"on_each_member's_sign": {"agree": 2, "disagree": 0}, "on_each_pair's_order": {"agree": 1, "disagree": 0}, "mean_difference": 0.21, "mean_absolute_difference_as_percent_of_the_mean_size": 14.9, "mean_absolute_difference_in_changes_between_members_as_percent_of_their_mean_size": 6.1}}}, {"quantity": "the reaction energy, in eV", "methods_and_checks": ["Plane-wave PAW DFT on slabs in VASP 6.6.1, with no zero-point terms. A learned potential proposed the structures, r²SCAN+rVV10 converged them, and any other method is a single point on those. Where 17 saddles from the same search were set against experiments, mostly for small molecules on silicon and metals, r²SCAN+rVV10's energy from the gas was off by 0.38 eV on average (70% of their mean size), and too low in 16. Against seven measured activation energies of eliminations from silanes, halodisilanes and germanes in the gas, r²SCAN+rVV10 with zero-point terms was off by 0.18 eV on average (8%), and missed our mark on the changes between like reactions (0.28 eV off, or about 100% of their mean size). On those molecules ωB97M-V (7%) and CCSD(T) (5%) met our marks. The highest step of one atom's removal didn't predict the measured activation energies of eight whole etches of Si and SiO₂, and missed our mark. Three of those, all by halogens or their atoms, had a stage for which no path to a stable product was found, and the other five were off by 0.8 eV on average (about 80%). These checks, and any counts of repeated searches, are from calculations in our DFT code, another code. The quickest 26 of 28 steps that were searched afresh in both codes had the same sort of outcome, though in one a search found only a part of the path. Their r²SCAN+rVV10 barriers and other energies differed by a mean 0.018 eV (under 2%), and by at most 0.05 eV but for two reaction energies (0.13 and 0.28 eV), whose searches probably found different products. The other 2 weren't compared. RPBE has no dispersion term, so can put a state that dispersion binds, as it does a large adsorbed molecule, far too high. The methods' agreement is therefore also counted without it. A value “on a cluster” is a hybrid's on the slab, corrected to the named method on a cluster that is cut from it, and so isn't independent of that hybrid's. A relay comes back unchanged, so it can't change this energy. Any differences here only show which forms of the surface and the product each case's search found."], "members": [{"member": "H₂O", "note": "Its own record lists a doubt. It counts from a form of the surface 0.25 eV below the prepared one. It's to the lowest product found. The path's own is -0.70 eV in r²SCAN+rVV10. ", "r²SCAN+rVV10": -0.84, "HSE06-D3(BJ)": -0.86, "rev-vdW-DF2": -0.83, "RPBE": -0.84}, {"member": "NH₃", "note": "Its own record lists a doubt. In its adsorbed complex a proton is shared or has passed to a base. It counts from a form of the surface 0.25 eV below the prepared one. It's to the lowest product found. The path's own is -0.70 eV in r²SCAN+rVV10. ", "r²SCAN+rVV10": -0.83, "HSE06-D3(BJ)": -0.85, "rev-vdW-DF2": -0.83, "RPBE": -0.83}], "agreement": {"margin": 0.03, "all methods but RPBE": {"on_each_member's_sign": {"agree": 2, "disagree": 0}, "on_each_pair's_order": {"agree": 0, "disagree": 0, "too_close_to_tell": 1}}, "all methods": {"on_each_member's_sign": {"agree": 2, "disagree": 0}, "on_each_pair's_order": {"agree": 0, "disagree": 0, "too_close_to_tell": 1}}, "HSE06-D3(BJ) against r²SCAN+rVV10": {"on_each_member's_sign": {"agree": 2, "disagree": 0}, "on_each_pair's_order": {"agree": 0, "disagree": 0, "too_close_to_tell": 1}, "mean_difference": -0.02, "mean_absolute_difference_as_percent_of_the_mean_size": 2.4, "mean_absolute_difference_in_changes_between_members_as_percent_of_their_mean_size": null}, "rev-vdW-DF2 against r²SCAN+rVV10": {"on_each_member's_sign": {"agree": 2, "disagree": 0}, "on_each_pair's_order": {"agree": 0, "disagree": 0, "too_close_to_tell": 1}, "mean_difference": 0.005, "mean_absolute_difference_as_percent_of_the_mean_size": 0.6, "mean_absolute_difference_in_changes_between_members_as_percent_of_their_mean_size": null}, "RPBE against r²SCAN+rVV10": {"on_each_member's_sign": {"agree": 2, "disagree": 0}, "on_each_pair's_order": {"agree": 0, "disagree": 0, "too_close_to_tell": 1}, "mean_difference": 0.0, "mean_absolute_difference_as_percent_of_the_mean_size": 0.0, "mean_absolute_difference_in_changes_between_members_as_percent_of_their_mean_size": null}}}]}